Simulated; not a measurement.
{"formula": "Zr2Ni2AlBi", "space_group": "I-42d", "property": "lattice thermal conductivity", "of": {"temperature_K": 300}, "method": {"name": "the phonons' Boltzmann equation with three-phonon, four-phonon and isotope scattering, and wave-like tunnelling between branches, on forces from r²SCAN", "program": "The DFT code, phono3py 4.13 and FourPhonon 1.3, with our own scripts for the force constants", "known_error": "In our test of r²SCAN near 300 K on 44 crystals that are bonded in three dimensions, it lay typically 13% above single crystals' measured values and 50% above polycrystals', and one in ten was off by a factor of 2."}, "notes": ["The crystal is taken as perfectly ordered, and any mixing of its elements on one kind of site, as in a solid solution, would usually lower the conductivity, and greatly if their masses differ widely.", "The conductivity is a mean over directions, for the perfect lattice as it is at 0 K, whether or not that survives to this temperature.", "The force constants were fitted to the forces in 118 randomly displaced supercells, with Born charges found by perturbation theory with r²SCAN.", "The strongest bonds set the cubic forces' share, which says little of a loosely held atom.", "The carriers' medians are weighted by the heat that each mode carries, and that of the free path needn't be the product of the other two. These medians follow whichever modes still carry the heat, so more scattering can raise them.", "Branches are counted from the lowest at each wavevector.", "The phonons' mesh has 810 wavevectors, and a listed mode's share of the heat is that of all its equivalent wavevectors together. The modes nearest Γ also stand for the longer waves that the mesh misses, so their shares, and those of the lowest frequencies, depend on the mesh.", "Tunnelling between branches is in the conductivity, and is left out of the shares of the heat and of the medians.", "Wavevectors q are in the reciprocal axes of the conventional cell.", "The vibrations are calculated without spin–orbit coupling, which can shift them with such heavy atoms.", "The remaining notes are on the crystal's structure and ground state.", "In an intermetallic compound, boride, carbide or silicide of a transition metal, the gap in r²SCAN can be too wide as well as too narrow."], "values": {"conductivity_W_per_m_K": 8.8, "conductivity_by_axis_W_per_m_K": {"a": 9.3, "b": 9.3, "c": 7.6}, "isotopically_pure_conductivity_W_per_m_K": 8.9, "conductivity_in_100_nm_grains_W_per_m_K": 4.9, "conductivity_by_axis_within_one_100_nm_grain_W_per_m_K": {"a": 5.3, "b": 5.3, "c": 3.9}, "frequency_below_which_heat_is_carried_in_100_nm_grains_cm-1": {"50%": 73, "90%": 145}, "percent_of_heat_by_the_lowest_three_branches_in_100_nm_grains": 67, "lattice_thermal_diffusivity_mm2_per_s": 4.3, "isochoric_heat_capacity_MJ_per_m3_K": 2.04, "heat_carriers": {"median_free_path_nm": 73, "median_speed_km_per_s": 2.8, "median_lifetime_ps": 24, "percent_of_heat_capacity_that_carries_half_the_heat": 0.96}, "frequency_below_which_heat_is_carried_cm-1": {"50%": 59, "90%": 121}, "percent_of_heat_by_frequency_cm-1": {"0 to 40": 26, "40 to 60": 24, "60 to 80": 24, "80 to 100": 12, "100 to 120": 4, "120 to 140": 4, "140 to 160": 2, "over 160": 4}, "percent_of_heat_by_branch": {"1": 23, "2": 27, "3": 30, "4": 2, "5": 4, "6": 2, "7 to 36": 12}, "modes_that_carry_the_most_heat": [{"branch": 3, "at": "q = (1/9, 0, 0)", "equivalent_wavevectors": 4, "frequency_cm-1": 33, "speed_km_per_s": 5.4, "lifetime_ps": 79, "percent_of_heat": 4.6}, {"branch": 3, "at": "q = (1/9, 0, 1/5)", "equivalent_wavevectors": 8, "frequency_cm-1": 42, "speed_km_per_s": 5.0, "lifetime_ps": 51, "percent_of_heat": 4.2}, {"branch": 3, "at": "q = (0, 0, 1/5)", "equivalent_wavevectors": 2, "frequency_cm-1": 30, "speed_km_per_s": 5.3, "lifetime_ps": 110, "percent_of_heat": 2.8}, {"branch": 3, "at": "q = (1/9, 1/9, 1/5)", "equivalent_wavevectors": 8, "frequency_cm-1": 52, "speed_km_per_s": 4.7, "lifetime_ps": 38, "percent_of_heat": 2.5}, {"branch": 2, "at": "q = (1/9, 0, 1/5)", "equivalent_wavevectors": 8, "frequency_cm-1": 27, "speed_km_per_s": 3.2, "lifetime_ps": 73, "percent_of_heat": 2.5}, {"branch": 3, "at": "q = (2/9, 1/9, 1/5)", "equivalent_wavevectors": 16, "frequency_cm-1": 73, "speed_km_per_s": 4.3, "lifetime_ps": 25, "percent_of_heat": 2.3}, {"branch": 3, "at": "q = (1/9, 1/9, 0)", "equivalent_wavevectors": 4, "frequency_cm-1": 45, "speed_km_per_s": 5.0, "lifetime_ps": 49, "percent_of_heat": 2.1}, {"branch": 1, "at": "q = (1/9, 0, 1/5)", "equivalent_wavevectors": 8, "frequency_cm-1": 24, "speed_km_per_s": 2.8, "lifetime_ps": 66, "percent_of_heat": 1.7}], "heat_capacity_weighted_anharmonic_linewidth_percent_of_frequency": 0.62, "cubic_forces_at_classical_thermal_displacements_percent_of_harmonic": 12, "four_phonon_percent_of_heat_carrying_phonons_scattering": 2, "tunnelling_percent_of_conductivity": 2}, "structure": {"cell": {"a": 6.09, "c": 12.172}, "sites": [["Zr", "8c", 0, 0, 0.2425], ["Ni", "8d", 0.2361, 0.25, 0.125], ["Al", "4a", 0, 0, 0], ["Bi", "4b", 0, 0, 0.5]], "relaxed_in": "r²SCAN", "starting_structure": "a calculated one from the Open Quantum Materials Database"}, "ground_state": {"method": "r²SCAN", "program": "dft", "energy_above_hull_meV_per_atom": 0, "magnetic_order": "none"}, "notes_on_the_results": {"notes": ["The conductivity would be 2% higher without four-phonon scattering, and unchanged in the relaxation-time approximation.", "Our own correction for the longest sound waves, which phono3py's mesh samples poorly, gives 12% of the conductivity.", "The grains' walls are taken to scatter every phonon. The conductivity in grains includes 0.15 W/(m K) of tunnelling, which was calculated again with the walls' scattering added to the modes' widths. The values by axis within one grain include tunnelling.", "By the fitted force constants, the lowest optical mode at Γ is 82 cm⁻¹, moving the atoms mostly along c, with 72% of its kinetic energy on Bi and 24% on Zr; and the lowest mode of the waves that double the cell, at the zone-boundary point q = (0, 0, 1), is 64 cm⁻¹, moving the atoms mostly perpendicular to c, with 66% of its kinetic energy on Bi, 23% on Zr and 11% on Ni. A mode can be low because its atoms are heavy, so these shares needn't show which atom is held most loosely.", "A separate calculation of its harmonic spectrum, by frozen waves, found no imaginary mode at its own wavevectors."]}, "run_times": {"this_property": ["Drawing of randomly displaced supercells: 2 s on 4 vCPUs (AMD EPYC).", "r²SCAN single point, 112 runs: from 11 s (36 atoms, 12 k-points) to 42 s (60 atoms, 16 k-points) on 16 vCPUs, summing to 38 min.", "r²SCAN single point, 10 runs (36 atoms, 9 k-points): 22 to 31 s each on 4 vCPUs (AMD EPYC), summing to 4.6 min.", "r²SCAN DFPT permittivity and Born charges with their ground state (12 atoms, 200 k-points, further k-points of its own for the field's response): 69 s on 16 vCPUs (AMD EPYC).", "phono3py and FourPhonon, phonon Boltzmann transport with three-phonon scattering and randomly sampled four-phonon processes, after a fit of force constants to given forces (12 atoms, 810 three-phonon q-points): 4.2 min on 16 vCPUs (AMD EPYC).", "Together these used 12 vCPU-hours."]}}